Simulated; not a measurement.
{"formula": "Sr3PtGa10O20", "space_group": "C2/m", "property": "electric field gradients and quadrupole couplings", "method": {"name": "r²SCAN", "program": "dft", "known_error": "In our tests on 74 crystals, 83 quadrupole couplings of various elements lay typically 10% from the measured ones, and within 25% four times in five, though small ones can be far off."}, "notes": ["The gradients are for atoms at rest. Vzz is the tensor's principal value of largest size. A coupling is the size of eQVzz/h, for the isotope's tabulated quadrupole moment Q (Stone, IAEA, INDC(NDS)-0833, 2021). A site's number counts its element's sites in the structure's order.", "Spin–orbit coupling is left out, which can move the gradients at and beside Pt. In our tests it moved some heavy elements' by next to nothing, and Bi's in Bi₂Se₃ by over half.", "The remaining notes are on the crystal's structure and ground state.", "In our tests on compounds of Rh, Ir, Pd, Pt or Au with oxygen or a halogen, the gap in r²SCAN was typically 30 to 50% narrower than HSE06's, which may itself be too wide."], "caution": "Some of these results are doubtful; see the notes after them.", "structure": {"cell": {"a": 15.5, "b": 11.626, "c": 5.178, "beta": 108.96}, "sites": [["Sr", "2a", 0, 0, 0], ["Sr", "4i", 0.2746, 0, 0.2929], ["Pt", "2b", 0, 0.5, 0], ["Ga", "4h", 0, 0.3664, 0.5], ["Ga", "8j", 0.1386, 0.283, 0.1673], ["Ga", "8j", 0.1424, 0.136, 0.6543], ["O", "4i", 0.0946, 0, 0.4933], ["O", "4i", 0.4327, 0, 0.5993], ["O", "8j", 0.0756, 0.3813, 0.8865], ["O", "8j", 0.08, 0.2522, 0.4223], ["O", "8j", 0.1409, 0.1404, 0.009], ["O", "8j", 0.2406, 0.3627, 0.3498]], "relaxed_in": "r²SCAN", "starting_structure": "a guess, made by putting other elements into another crystal's structure, and relaxing or resizing it with learned potentials"}, "values": {"sites": {"Sr1": {"Vzz_1e21_V_per_m2": -10.9, "asymmetry": 0.48, "isotope": "87Sr", "quadrupole_coupling_size_MHz": 80.7, "highest_NQR_line_MHz": 13.2}, "Sr2": {"Vzz_1e21_V_per_m2": -6.57, "asymmetry": 0.07, "isotope": "87Sr", "quadrupole_coupling_size_MHz": 48.5, "highest_NQR_line_MHz": 8.08}, "Pt": {"Vzz_1e21_V_per_m2": null}, "Ga1": {"Vzz_1e21_V_per_m2": 0.92, "asymmetry": 0.35, "Vzz_axis": "at 55° to its shortest bond (to O)", "isotope": "69Ga", "quadrupole_coupling_size_MHz": 3.8, "highest_NQR_line_MHz": 1.94}, "Ga2": {"Vzz_1e21_V_per_m2": -5.21, "asymmetry": 0.77, "Vzz_axis": "at 14° to its shortest bond (to O)", "isotope": "69Ga", "quadrupole_coupling_size_MHz": 21.6, "highest_NQR_line_MHz": 11.8}, "Ga3": {"Vzz_1e21_V_per_m2": 1.48, "asymmetry": 0.54, "Vzz_axis": "at 59° to its shortest bond (to O)", "isotope": "69Ga", "quadrupole_coupling_size_MHz": 6.13, "highest_NQR_line_MHz": 3.21}, "O1": {"Vzz_1e21_V_per_m2": 6.99, "asymmetry": 0.79, "isotope": "17O", "quadrupole_coupling_size_MHz": 4.33, "highest_NQR_line_MHz": 1.18}, "O2": {"Vzz_1e21_V_per_m2": 8.74, "asymmetry": 0.68, "isotope": "17O", "quadrupole_coupling_size_MHz": 5.41, "highest_NQR_line_MHz": 1.51}, "O3": {"Vzz_1e21_V_per_m2": -10.7, "asymmetry": 0.63, "isotope": "17O", "quadrupole_coupling_size_MHz": 6.65, "highest_NQR_line_MHz": 1.87}, "O4": {"Vzz_1e21_V_per_m2": -8.25, "asymmetry": 0.15, "isotope": "17O", "quadrupole_coupling_size_MHz": 5.11, "highest_NQR_line_MHz": 1.53}, "O5": {"Vzz_1e21_V_per_m2": 6.21, "asymmetry": 0.91, "isotope": "17O", "quadrupole_coupling_size_MHz": 3.84, "highest_NQR_line_MHz": 1.03}, "O6": {"Vzz_1e21_V_per_m2": 8.06, "asymmetry": 0.73, "isotope": "17O", "quadrupole_coupling_size_MHz": 4.99, "highest_NQR_line_MHz": 1.38}}}, "ground_state": {"method": "r²SCAN", "program": "dft", "energy_above_hull_meV_per_atom": 0, "magnetic_order": "none"}, "notes_on_the_results": {"notes": ["In 10²¹ V/m², Vzz comes out as −7.38 (asymmetry 0.18) at Pt. That isn't given as a value, since it's what is left of large parts that cancel, on which our codes have disagreed.", "By Löwdin's projections, Ga1's p orbital along the axis of Vzz holds 0.43 electrons, and the two across it 0.43 each on average; Ga2's p orbital along the axis of Vzz holds 0.44 electrons, and the two across it 0.41 each on average; Ga3's p orbital along the axis of Vzz holds 0.42 electrons, and the two across it 0.43 each on average. These counts move charge from anions to cations, so they compare only between sites with like neighbours, and to about 0.03 electron. In our tests an imbalance of under 0.2 electron followed the gradient poorly.", "Where the asymmetry is near 1, Vzz's sign and axis say little."]}, "run_times": {"this_property": ["r²SCAN single point with electric field gradients (34 atoms, 105 k-points): 20 s on 16 vCPUs (AMD EPYC).", "r²SCAN single point (34 atoms, 105 k-points): 27 s on 16 vCPUs (AMD EPYC).", "Together these used 13 vCPU-minutes."]}}